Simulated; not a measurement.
{"formula": "Sr2TiO3F2", "space_group": "P4/nmm", "property": "electronic permittivity and Born charges", "method": {"name": "HSE06 perturbation theory, with the ions held, on the structure from r²SCAN", "program": "dft", "known_error": "In our tests of HSE06 on 19 crystals without moments, the electronic permittivity was typically 2% from the measured one, and at worst 35% too low."}, "notes": ["The indices and the reflectance, at normal incidence, hold well below the gap and above the vibrations, and the polarisability is by Clausius and Mossotti's relation. A single permittivity is a mean over directions, and the single index and the reflectance follow from the mean electronic permittivity. The principal indices are listed lowest first, and the birefringence is their spread.", "Tensors have x along a and y in the plane of a and b, and a Born tensor is that of the atom at its site's listed position, with a row for each direction of the field. An element's sites are numbered in the structure's order.", "The structure's stability wasn't tested in HSE06.", "The remaining notes are on the crystal's structure and ground state.", "The gap in r²SCAN is typically 20 to 30% too narrow, by our tests."], "structure": {"origin_choice": 2, "cell": {"a": 3.778, "c": 15.694}, "sites": [["Sr", "2c", 0.25, 0.25, 0.0967], ["Sr", "2c", 0.25, 0.25, 0.3966], ["Ti", "2c", 0.25, 0.25, 0.7372], ["O", "2c", 0.25, 0.25, 0.8484], ["O", "4f", 0.75, 0.25, 0.2948], ["F", "2a", 0.75, 0.25, 0], ["F", "2c", 0.25, 0.25, 0.5566]], "relaxed_in": "r²SCAN", "starting_structure": "a calculated one from the Materials Cloud three-dimensional crystals database, as copied in the data set Massive Atomic Diversity"}, "values": {"electronic_permittivity": 3.21, "refractive_index": 1.79, "principal_refractive_indices": [1.715, 1.828, 1.828], "birefringence": 0.113, "reflectance_below_the_gap": 0.08, "electronic_polarisability_Å3_per_formula_unit": 11.3, "electronic_permittivity_tensor": [[3.34, 0, 0], [0, 3.34, 0], [0, 0, 2.94]], "born_charges_e": [{"site": "Sr1", "mean": 2.56, "tensor": [[2.5, 0, 0], [0, 2.5, 0], [0, 0, 2.68]]}, {"site": "Sr2", "mean": 2.45, "tensor": [[2.27, 0, 0], [0, 2.27, 0], [0, 0, 2.79]]}, {"site": "Ti", "mean": 4.6, "tensor": [[5.44, 0, 0], [0, 5.44, 0], [0, 0, 2.93]]}, {"site": "O1", "mean": -1.75, "tensor": [[-1.38, 0, 0], [0, -1.38, 0], [0, 0, -2.48]]}, {"site": "O2", "mean": -2.57, "tensor": [[-1.9, 0, 0], [0, -4.53, 0], [0, 0, -1.27]]}, {"site": "F1", "mean": -1.36, "tensor": [[-1.21, 0, 0], [0, -1.21, 0], [0, 0, -1.66]]}, {"site": "F2", "mean": -1.38, "tensor": [[-1.2, 0, 0], [0, -1.2, 0], [0, 0, -1.72]]}]}, "ground_state": {"method": "r²SCAN", "program": "dft", "energy_above_hull_meV_per_atom": 75, "magnetic_order": "none"}, "run_times": {"this_property": ["HSE06 single point (16 atoms, 16 k-points): 11 s on 16 vCPUs (AMD EPYC).", "HSE06 DFPT permittivity and Born charges with their ground state (16 atoms, 16 k-points, further k-points of its own for the field's response): 37 s on 16 vCPUs (AMD EPYC).", "Together these used 13 vCPU-minutes."]}}